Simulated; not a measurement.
{"material": "Ag(001) on Ti₅Si₃(10−10) (Mn₅Si₃ structure)", "family": "metal films on silicides and a germanide", "design": {"metal": "Ag(001)", "substrate": "Ti5Si3(10-10)"}, "interface": "Ag(001) on Ti₅Si₃(10−10) (Mn₅Si₃ structure)", "metal_structure": "fcc", "model": "A clean film on a clean face, at 0 K. It is strained to a common cell with at least six of its atoms to a layer, and never to a smaller one or a multiple of that, even where the two lattices match, so it usually meets the face at many different sites. The work of adhesion is the work to part them, or twice the metal's surface energy if that is less. The contact angle follows from it by the Young–Dupré equation.", "method": "r²SCAN+rVV10 with PAW at 450 eV, in the DFT code. The learned potential PET-MAD searched for the face's reconstruction and the film's placing, and DFT relaxed the lowest that it found, with the ceramic's lower half held and the film's outer layers rigid. There is no dipole correction. Each material's crystal and surface energy, and an insulator's band edges, were calculated once beforehand, and aren't among this design's timed runs.", "check_against_measurements": {"summary": "No measurement of wetting was found for these crystals, so the values are unchecked. On insulating oxides and halides, the same method's changes were 0.73 J/m² off, against 0.84 for predicting none.", "properties": {}}, "caution": "Some of these results are doubtful; see the notes after them.", "work_of_adhesion_J_per_m2": 2.41, "work_to_part_J_per_m2": 2.41, "work_to_part_before_sides_relax_J_per_m2": 2.57, "work_to_part_by_PET_MAD_J_per_m2": 2.06, "given_back_as_sides_relax_J_per_m2": {"film": 0.13, "ceramic": 0.03}, "contact_angle_degrees": 31, "metal_surface_energy_J_per_m2": 1.29, "ceramic_surface_energy_mean_of_both_faces_J_per_m2": 2.5, "first_layer_above_highest_ceramic_atom_angstrom": 1.94, "first_layer_to_nearest_ceramic_atom": {"Ag–Si": {"least_angstrom": 2.48, "mean_angstrom": 2.67, "film_atoms": 9, "film_atoms_near_the_least": 7, "near_means_within_angstrom": 0.35}, "Ag–Ti": {"least_angstrom": 2.72, "mean_angstrom": 2.89, "film_atoms": 9, "film_atoms_near_the_least": 9, "near_means_within_angstrom": 0.35}}, "in_the_top_angstrom_of_a_cell_of_the_bare_face": "2 Si and 4 Ti", "area_angstrom2": 75.8, "film_principal_strains": [0.0453, -0.0297], "angle_as_laid_between_film_shortest_in_plane_bond_and_face_shortest_repeat_degrees": 36.1, "k_mesh": [3, 3, 1], "crystals": ["Ti₅Si₃ is indexed in P63/mcm, with a = 7.432 Å, c = 5.100 Å, as DFT relaxed it. It started from the Crystallography Open Database's entry 1541130, which PET-MAD relaxed first."], "structure_relaxed_by_PET_MAD": {"cell_angstrom": [[-7.432, 5.1, 0.0], [-7.432, -5.1, 0.0], [0.0, 0.0, 30.749]], "elements": ["Si", "Si", "Si", "Si", "Ti", "Ti", "Ti", "Ti", "Ti", "Ti", "Ti", "Ti", "Si", "Si", "Ti", "Ti", "Ti", "Ti", "Si", "Si", "Ti", "Ti", "Ti", "Ti", "Ti", "Ti", "Ti", "Ti", "Si", "Si", "Si", "Si", "Si", "Si", "Si", "Si", "Ti", "Ti", "Ti", "Ti", "Ti", "Ti", "Ti", "Ti", "Si", "Si", "Ti", "Ti", "Ti", "Ti", "Si", "Si", "Ti", "Ti", "Ti", "Ti", "Ti", "Ti", "Ti", "Ti", "Si", "Si", "Si", "Si", "Ag", "Ag", "Ag", "Ag", "Ag", "Ag", "Ag", "Ag", "Ag", "Ag", "Ag", "Ag", "Ag", "Ag", "Ag", "Ag", "Ag", "Ag", "Ag", "Ag", "Ag", "Ag", "Ag", "Ag", "Ag", "Ag", "Ag", "Ag", "Ag", "Ag", "Ag", "Ag", "Ag", "Ag", "Ag", "Ag"], "positions_angstrom": [[-5.969, 1.273, 5.5], [-5.969, -3.827, 5.5], [-8.896, -1.276, 5.5], [-8.896, 3.825, 5.5], [-3.716, -0.001, 5.896], [-11.148, -0.001, 5.896], [-3.718, 2.549, 5.88], [-3.718, -2.551, 5.88], [-6.492, 3.821, 6.388], [-6.492, -1.279, 6.388], [-8.374, -3.824, 6.388], [-8.374, 1.277, 6.388], [-11.969, -1.28, 8.013], [-4.537, -1.28, 8.013], [-5.578, 1.273, 8.05], [-5.578, -3.828, 8.05], [-9.289, -1.273, 8.05], [-1.857, -1.273, 8.05], [-2.897, 1.278, 8.013], [-10.329, 1.278, 8.013], [-8.357, -3.824, 9.636], [-8.357, 1.276, 9.636], [-6.508, 3.825, 9.636], [-6.508, -1.275, 9.636], [-3.716, -0.0, 10.157], [-11.148, -0.0, 10.157], [-3.716, 2.55, 10.16], [-3.716, -2.55, 10.16], [-8.889, -1.275, 10.553], [-8.889, 3.825, 10.553], [-5.974, 1.275, 10.553], [-5.974, -3.825, 10.553], [-2.261, 1.28, 11.939], [-9.696, 1.279, 11.939], [-12.6, -1.275, 11.941], [-5.171, -1.276, 11.94], [0.002, 0.007, 12.321], [-7.434, -0.003, 12.321], [-7.431, -2.549, 12.328], [-7.431, 2.551, 12.347], [-10.21, -1.274, 12.876], [-2.79, -1.274, 12.859], [-4.64, 1.273, 12.86], [-12.083, 1.274, 12.878], [-8.207, -1.278, 14.491], [-8.248, 3.874, 14.465], [-1.908, 1.286, 14.478], [-9.317, 1.28, 14.468], [-12.977, -1.283, 14.47], [-5.522, -1.286, 14.481], [-6.614, 1.227, 14.465], [-6.656, -3.821, 14.492], [-4.694, 1.271, 16.134], [-12.131, 1.239, 16.09], [-10.162, -1.232, 16.094], [-2.738, -1.264, 16.131], [-0.005, -0.001, 16.647], [-7.429, 0.005, 16.647], [-7.43, -2.547, 16.692], [-7.43, 2.553, 16.503], [-12.563, -1.315, 16.978], [-5.158, -1.317, 16.994], [-2.272, 1.328, 16.99], [-9.731, 1.325, 16.976], [-6.561, -1.349, 19.171], [-8.989, 0.2, 19.078], [-10.837, -2.126, 18.915], [-13.547, -3.457, 18.747], [-11.473, 2.124, 18.913], [-13.321, -0.209, 19.084], [-16.182, -1.656, 18.749], [-8.313, -3.76, 19.169], [-18.573, -0.0, 18.725], [-4.511, -1.144, 21.165], [-7.041, 0.601, 21.182], [-8.7, -1.705, 21.128], [-10.361, -3.959, 21.169], [-9.527, 2.252, 21.153], [-11.154, -0.003, 21.031], [-12.782, -2.26, 21.154], [-13.609, 1.702, 21.131], [-15.27, -0.606, 21.184], [-6.613, -1.42, 23.212], [-9.091, 0.28, 23.212], [-10.742, -1.987, 23.212], [-12.394, -4.254, 23.212], [-11.568, 1.98, 23.212], [-13.219, -0.287, 23.212], [-14.871, -2.554, 23.212], [-8.265, -3.687, 23.212], [-17.348, -0.854, 23.212], [-4.549, -1.137, 25.249], [-7.026, 0.563, 25.249], [-8.678, -1.704, 25.249], [-10.329, -3.97, 25.249], [-9.504, 2.263, 25.249], [-11.155, -0.004, 25.249], [-12.806, -2.27, 25.249], [-13.632, 1.697, 25.249], [-15.284, -0.57, 25.249]]}, "structure_relaxed_by_DFT": {"cell_angstrom": [[-7.432, 5.1, 0.0], [-7.432, -5.1, 0.0], [0.0, 0.0, 30.749]], "elements": ["Si", "Si", "Si", "Si", "Ti", "Ti", "Ti", "Ti", "Ti", "Ti", "Ti", "Ti", "Si", "Si", "Ti", "Ti", "Ti", "Ti", "Si", "Si", "Ti", "Ti", "Ti", "Ti", "Ti", "Ti", "Ti", "Ti", "Si", "Si", "Si", "Si", "Si", "Si", "Si", "Si", "Ti", "Ti", "Ti", "Ti", "Ti", "Ti", "Ti", "Ti", "Si", "Si", "Ti", "Ti", "Ti", "Ti", "Si", "Si", "Ti", "Ti", "Ti", "Ti", "Ti", "Ti", "Ti", "Ti", "Si", "Si", "Si", "Si", "Ag", "Ag", "Ag", "Ag", "Ag", "Ag", "Ag", "Ag", "Ag", "Ag", "Ag", "Ag", "Ag", "Ag", "Ag", "Ag", "Ag", "Ag", "Ag", "Ag", "Ag", "Ag", "Ag", "Ag", "Ag", "Ag", "Ag", "Ag", "Ag", "Ag", "Ag", "Ag", "Ag", "Ag", "Ag", "Ag"], "positions_angstrom": [[-5.969, 1.273, 5.5], [-5.969, -3.827, 5.5], [-8.896, -1.276, 5.5], [-8.896, 3.825, 5.5], [-3.716, -0.001, 5.896], [-11.148, -0.001, 5.896], [-3.718, 2.549, 5.88], [-3.718, -2.551, 5.88], [-6.492, 3.821, 6.388], [-6.492, -1.279, 6.388], [-8.374, -3.824, 6.388], [-8.374, 1.277, 6.388], [-11.969, -1.28, 8.013], [-4.537, -1.28, 8.013], [-5.578, 1.273, 8.05], [-5.578, -3.828, 8.05], [-9.289, -1.273, 8.05], [-1.857, -1.273, 8.05], [-2.897, 1.278, 8.013], [-10.329, 1.278, 8.013], [-8.357, -3.824, 9.636], [-8.357, 1.276, 9.636], [-6.508, 3.825, 9.636], [-6.508, -1.275, 9.636], [-3.716, -0.0, 10.157], [-11.148, -0.0, 10.157], [-3.716, 2.55, 10.16], [-3.716, -2.55, 10.16], [-8.889, -1.275, 10.553], [-8.889, 3.825, 10.553], [-5.974, 1.275, 10.553], [-5.974, -3.825, 10.553], [-2.264, 1.277, 11.942], [-9.697, 1.277, 11.938], [-12.601, -1.277, 11.937], [-5.17, -1.277, 11.941], [0.0, 0.004, 12.318], [-7.435, -0.003, 12.318], [-7.433, -2.55, 12.319], [-7.433, 2.55, 12.34], [-10.218, -1.269, 12.864], [-2.793, -1.275, 12.858], [-4.641, 1.276, 12.859], [-12.081, 1.27, 12.864], [-8.209, -1.284, 14.475], [-8.245, 3.871, 14.462], [-1.898, 1.286, 14.466], [-9.304, 1.285, 14.449], [-12.996, -1.285, 14.449], [-5.539, -1.287, 14.466], [-6.624, 1.23, 14.463], [-6.66, -3.817, 14.474], [-4.693, 1.281, 16.105], [-12.113, 1.235, 16.034], [-10.186, -1.235, 16.036], [-2.747, -1.282, 16.102], [-0.014, 0.013, 16.625], [-7.424, -0.014, 16.625], [-7.436, -2.552, 16.664], [-7.435, 2.551, 16.524], [-12.574, -1.306, 16.944], [-5.161, -1.33, 16.966], [-2.279, 1.327, 16.966], [-9.726, 1.307, 16.945], [-6.538, -1.346, 19.131], [-8.968, 0.207, 19.037], [-10.856, -2.129, 18.853], [-13.547, -3.464, 18.717], [-11.452, 2.122, 18.853], [-13.34, -0.215, 19.039], [-16.194, -1.643, 18.715], [-8.337, -3.762, 19.132], [-18.586, -0.002, 18.665], [-4.493, -1.159, 21.106], [-7.034, 0.588, 21.134], [-8.7, -1.704, 21.062], [-10.383, -3.948, 21.106], [-9.524, 2.242, 21.097], [-11.154, -0.004, 20.961], [-12.784, -2.248, 21.098], [-13.607, 1.697, 21.062], [-15.274, -0.595, 21.133], [-6.612, -1.419, 23.124], [-9.089, 0.281, 23.124], [-10.741, -1.986, 23.124], [-12.392, -4.253, 23.124], [-11.566, 1.981, 23.124], [-13.218, -0.286, 23.124], [-14.87, -2.553, 23.124], [-8.264, -3.686, 23.124], [-17.347, -0.853, 23.124], [-4.548, -1.136, 25.161], [-7.025, 0.564, 25.161], [-8.676, -1.703, 25.161], [-10.328, -3.97, 25.161], [-9.502, 2.264, 25.161], [-11.154, -0.003, 25.161], [-12.805, -2.27, 25.161], [-13.631, 1.697, 25.161], [-15.282, -0.569, 25.161]]}, "notes_on_the_results": {"warnings": ["The first layer's atoms have moved sideways against one another by 0.7 Å in rms, so that layer has turned or rearranged under the rest of the film, and the results are for that structure. In PET-MAD this placing takes 2.06 J/m² to part, against a median of 2.06 for all 16.", "Relaxed from where they part, the two sides would give 2.48 J/m². The work to part is less, since a side lies lower when it's relaxed as it was first made."]}, "run_times": ["search of a film's placings with PET-MAD (100 atoms): 66 s on 16 vCPUs (AMD EPYC).", "r²SCAN+rVV10 relaxation of a slab, 5 runs (36 to 100 atoms): 35 to 552 s each on 16 vCPUs (AMD EPYC, Intel Xeon)."]}